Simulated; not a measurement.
{"formula": "BaV4O8", "space_group": "C2/m", "property": "infrared spectrum", "method": {"name": "r²SCAN+U (U = 1 eV on V), from the harmonic vibrations at Γ and the Born charges, with those charges from Berry phases, and with the electronic permittivity in HSE06", "program": "dft", "known_error": "In our tests of r²SCAN on 200 measured infrared and Raman lines of 41 crystals, half of the frequencies were within 1.6% and nine in ten within 7%, soft ones worst, but no intensity was compared with a measurement; none of those tests was on a magnet."}, "notes": ["In our tests HSE06's electronic permittivity was 5% below the measured one in MnO, and 7 to 25% below PBEsol+U's in four oxides.", "By symmetry, the optical modes are 10Ag + 8Bg, seen in Raman spectra alone; and 7Au + 11Bu, seen in infrared spectra alone.", "Only a few kinds of bond are examined in naming a mode's motion, so it may also stretch others.", "The lines are at their harmonic, transverse frequencies, and a negative one is imaginary. Stability away from Γ wasn't calculated. Intensities are areas, averaged over directions and for a mole of the formula as it's written. A relative one has the largest as 100, and is null where symmetry forbids the line. Brackets give the direction of the field that is absorbed. Only the main shares of the kinetic energy are given.", "The remaining notes are on the crystal's structure and ground state.", "In our tests on oxides, the gap in r²SCAN with a U missed measured ones by 0.5 eV on average, and was about as often too wide as too narrow.", "r²SCAN+U can choose the wrong magnetic order, or give one to a crystal that really has none."], "caution": "Some of these results are doubtful; see the notes after them.", "structure": {"cell": {"a": 10.037, "b": 5.948, "c": 8.062, "beta": 128.11}, "sites": [["Ba", "2a", 0, 0, 0], ["V", "4h", 0, 0.2584, 0.5], ["V", "4i", 0.256, 0, 0.529], ["O", "4i", 0.1678, 0, 0.6665], ["O", "4i", 0.3309, 0, 0.3461], ["O", "8j", 0.0907, 0.2452, 0.3377]], "relaxed_in": "r²SCAN+U (U = 1 eV on V)", "starting_structure": "a calculated one from the Alexandria database"}, "values": {"infrared_active_lines": 18, "strongest_line_cm-1": null, "as_calculated_for_the_unstable_structure": {"strongest_line_cm-1": null, "its_intensity_km_per_mol": null, "total_intensity_km_per_mol": 15474, "highest_polar_longitudinal_frequency_cm-1": 746, "lines": [{"frequency_cm-1": -51, "symmetry": "Au (∥ b)", "relative_intensity": 100, "raman_active": false, "kinetic_energy": "V 54%, O 40%"}, {"frequency_cm-1": 48, "symmetry": "Bu (⊥ b)", "relative_intensity": 0, "raman_active": false, "kinetic_energy": "Ba 68%, V 22%"}, {"frequency_cm-1": 77, "symmetry": "Au (∥ b)", "relative_intensity": 3, "raman_active": false, "kinetic_energy": "Ba 64%, V 28%"}, {"frequency_cm-1": 134, "symmetry": "Bu (⊥ b)", "relative_intensity": 8, "raman_active": false, "kinetic_energy": "V 46%, Ba 42%"}, {"frequency_cm-1": 145, "symmetry": "Bg", "relative_intensity": null, "raman_active": true, "kinetic_energy": "V 84%, O 16%"}, {"frequency_cm-1": 146, "symmetry": "Ag", "relative_intensity": null, "raman_active": true, "kinetic_energy": "V 86%"}, {"frequency_cm-1": 179, "symmetry": "Bu (⊥ b)", "relative_intensity": 19, "raman_active": false, "kinetic_energy": "V 58%, Ba 27%, O 16%"}, {"frequency_cm-1": 190, "symmetry": "Bg", "relative_intensity": null, "raman_active": true, "kinetic_energy": "V 76%, O 24%"}, {"frequency_cm-1": 223, "symmetry": "Ag", "relative_intensity": null, "raman_active": true, "kinetic_energy": "V 90%"}, {"frequency_cm-1": 239, "symmetry": "Bu (⊥ b)", "relative_intensity": 88, "raman_active": false, "kinetic_energy": "O 50%, V 47%"}, {"frequency_cm-1": 261, "symmetry": "Ag", "relative_intensity": null, "raman_active": true, "kinetic_energy": "V 55%, O 45%"}, {"frequency_cm-1": 295, "symmetry": "Au (∥ b)", "relative_intensity": 29, "raman_active": false, "kinetic_energy": "O 72%, V 28%"}, {"frequency_cm-1": 322, "symmetry": "Bg", "relative_intensity": null, "raman_active": true, "kinetic_energy": "O 86%", "motion": "stretches V–O"}, {"frequency_cm-1": 350, "symmetry": "Bg", "relative_intensity": null, "raman_active": true, "kinetic_energy": "V 51%, O 49%"}, {"frequency_cm-1": 353, "symmetry": "Bu (⊥ b)", "relative_intensity": 1, "raman_active": false, "kinetic_energy": "O 96%", "motion": "stretches V–O"}, {"frequency_cm-1": 362, "symmetry": "Bu (⊥ b)", "relative_intensity": 61, "raman_active": false, "kinetic_energy": "O 66%, V 34%", "motion": "stretches V–O"}, {"frequency_cm-1": 369, "symmetry": "Ag", "relative_intensity": null, "raman_active": true, "kinetic_energy": "O 98%", "motion": "stretches V–O"}, {"frequency_cm-1": 380, "symmetry": "Ag", "relative_intensity": null, "raman_active": true, "kinetic_energy": "O 98%"}, {"frequency_cm-1": 382, "symmetry": "Au (∥ b)", "relative_intensity": 20, "raman_active": false, "kinetic_energy": "O 93%", "motion": "stretches V–O"}, {"frequency_cm-1": 384, "symmetry": "Au (∥ b)", "relative_intensity": 96, "raman_active": false, "kinetic_energy": "O 72%, V 28%", "motion": "stretches V–O"}, {"frequency_cm-1": 394, "symmetry": "Bg", "relative_intensity": null, "raman_active": true, "kinetic_energy": "O 87%", "motion": "stretches V–O"}, {"frequency_cm-1": 444, "symmetry": "Bg", "relative_intensity": null, "raman_active": true, "kinetic_energy": "O 89%", "motion": "stretches V–O"}, {"frequency_cm-1": 457, "symmetry": "Bu (⊥ b)", "relative_intensity": 73, "raman_active": false, "kinetic_energy": "O 89%", "motion": "stretches V–O"}, {"frequency_cm-1": 469, "symmetry": "Ag", "relative_intensity": null, "raman_active": true, "kinetic_energy": "O 81%, V 19%", "motion": "stretches V–O"}, {"frequency_cm-1": 470, "symmetry": "Au (∥ b)", "relative_intensity": 41, "raman_active": false, "kinetic_energy": "O 88%", "motion": "stretches V–O"}, {"frequency_cm-1": 479, "symmetry": "Ag", "relative_intensity": null, "raman_active": true, "kinetic_energy": "O 93%", "motion": "stretches V–O"}, {"frequency_cm-1": 480, "symmetry": "Bu (⊥ b)", "relative_intensity": 34, "raman_active": false, "kinetic_energy": "O 83%, V 17%", "motion": "stretches V–O"}, {"frequency_cm-1": 498, "symmetry": "Bg", "relative_intensity": null, "raman_active": true, "kinetic_energy": "O 89%", "motion": "stretches V–O"}, {"frequency_cm-1": 534, "symmetry": "Bg", "relative_intensity": null, "raman_active": true, "kinetic_energy": "O 60%, V 40%", "motion": "stretches V–O"}, {"frequency_cm-1": 541, "symmetry": "Ag", "relative_intensity": null, "raman_active": true, "kinetic_energy": "O 96%", "motion": "stretches V–O"}, {"frequency_cm-1": 543, "symmetry": "Bu (⊥ b)", "relative_intensity": 23, "raman_active": false, "kinetic_energy": "O 72%, V 28%", "motion": "stretches V–O"}, {"frequency_cm-1": 554, "symmetry": "Bu (⊥ b)", "relative_intensity": 22, "raman_active": false, "kinetic_energy": "O 82%, V 18%", "motion": "stretches V–O"}, {"frequency_cm-1": 564, "symmetry": "Au (∥ b)", "relative_intensity": 0, "raman_active": false, "kinetic_energy": "O 100%"}, {"frequency_cm-1": 607, "symmetry": "Ag", "relative_intensity": null, "raman_active": true, "kinetic_energy": "O 98%"}, {"frequency_cm-1": 640, "symmetry": "Ag", "relative_intensity": null, "raman_active": true, "kinetic_energy": "O 68%, V 32%", "motion": "stretches V–O"}, {"frequency_cm-1": 649, "symmetry": "Bu (⊥ b)", "relative_intensity": 23, "raman_active": false, "kinetic_energy": "O 72%, V 28%", "motion": "stretches V–O"}]}}, "ground_state": {"method": "r²SCAN+U", "program": "dft", "energy_above_hull_meV_per_atom": 93, "magnetic_order": "ferromagnetic", "kind_of_order_is_decided_in_this_method": false}, "notes_on_the_results": {"notes": ["The mode at 51i cm⁻¹ would give the strongest line if its frequency were real. The second strongest line, at 384 cm⁻¹, is 96% as strong as the strongest, so a small error could make them change places. No line or strength counts as a value, since the structure is unstable.", "The Born charges, as means over directions and each element's atoms, are 2.98 for Ba, 3.99 for V and −2.37 for O. A line's dipole needn't follow from the mean Born charges, since their principal values run from 1.97 to 4.62 for Ba, from 1.12 to 8.51 for V and from −3.75 to −0.89 for O.", "An imaginary frequency means that in r²SCAN+U the crystal would distort along that vibration. Moving the atoms along the vibration at 51i cm⁻¹ would lower the space group to C2.", "The remaining notes are on the crystal's structure and ground state.", "Another structure of this formula, one built by analogy in space group C2/m too but with its atoms arranged differently, lies 34 meV per atom below the crystal.", "The magnetic order is undecided, since the lowest states are too close to rank with confidence."]}, "run_times": {"this_property": ["r²SCAN+U finite-difference Γ-point phonons with their ground state (13 atoms, 216 k-points, spin-polarised): 22 min on 16 vCPUs (AMD EPYC).", "r²SCAN+U single point with Berry-phase polarisation, 24 runs (13 atoms, 7×7×7 k-mesh, spin-polarised): 92 s to 6.5 min each on 16 vCPUs (AMD EPYC), summing to 69 min.", "HSE06 single point (13 atoms, 45 k-points, spin-polarised): 4.6 min on 16 vCPUs (AMD EPYC).", "HSE06 DFPT permittivity and Born charges with their ground state (13 atoms, 45 k-points, spin-polarised): 41 min on 32 vCPUs (AMD EPYC).", "Together these used 47 vCPU-hours."]}}